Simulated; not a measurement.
{"formula": "SrMg5Sn3", "space_group": "Cmcm", "property": "Mössbauer parameters", "of": {"nucleus": "119Sn"}, "method": {"name": "r²SCAN", "program": "dft", "known_error": "In our tests its isomer shifts missed 27 measured ones by 0.12 mm/s on average, and its splittings were typically a quarter off, and too large for tin(II)."}, "notes": ["The parameters are for atoms at rest. Velocities are for the γ ray of 23.87 keV. The splitting has the sign of eQVzz, for the excited level's tabulated quadrupole moment Q of −132 mb (Stone, IAEA, INDC(NDS)-0833, 2021). A site's number counts its element's sites in the structure's order.", "The isomer shift is against CaSnO₃ or SnO₂, from the density at the nucleus by a straight line that is fitted to the measured shifts of 27 sites. How well it ranks similar crystals hasn't been tested.", "Spin–orbit coupling is left out, which can move the gradients at and beside Sn. In our tests it moved some heavy elements' by next to nothing, and Bi's in Bi₂Se₃ by over half."], "values": {"sites": {"Sn1": {"isomer_shift_mm_per_s": 1.84, "quadrupole_splitting_mm_per_s": 0.51, "Vzz_1e21_V_per_m2": -5.78, "asymmetry": 0.59, "Vzz_axis": "along a"}, "Sn2": {"isomer_shift_mm_per_s": 1.86, "quadrupole_splitting_mm_per_s": -0.21, "Vzz_1e21_V_per_m2": 2.56, "asymmetry": 0.07, "Vzz_axis": "along a"}}, "mean_isomer_shift_mm_per_s": 1.86}, "structure": {"cell": {"a": 4.662, "b": 15.491, "c": 13.537}, "sites": [["Sr", "4c", 0, 0.1375, 0.25], ["Mg", "4a", 0, 0, 0], ["Mg", "8f", 0, 0.1918, 0.5615], ["Mg", "8f", 0, 0.4483, 0.1391], ["Sn", "4c", 0, 0.9018, 0.25], ["Sn", "8f", 0, 0.3756, 0.5591]], "relaxed_in": "r²SCAN", "starting_structure": "a calculated one from the Alexandria database"}, "ground_state": {"method": "r²SCAN", "program": "dft", "energy_above_hull_meV_per_atom": 52, "magnetic_order": "none"}, "notes_on_the_results": {"notes": ["By Löwdin's projections, Sn1's valence shell holds 1.67 s and 4.37 p electrons, of which the p orbital along the axis of Vzz holds 1.47 electrons, and the two across it 1.45 each on average; Sn2's valence shell holds 1.63 s and 4.26 p electrons, of which the p orbital along the axis of Vzz holds 1.40 electrons, and the two across it 1.43 each on average. These counts move charge from anions to cations, so they compare only between sites with like neighbours, and to about 0.03 electron. In our tests an imbalance of under 0.2 electron followed the gradient poorly. In a few test crystals an s electron was worth about +3.6 mm/s of shift, and a p electron −0.4."]}, "run_times": {"this_property": ["r²SCAN single point with electric field gradients, 2 runs (18 atoms): 14 s (192 k-points) and 16 s (432 k-points) on 16 vCPUs (AMD EPYC).", "r²SCAN single point (18 atoms, 192 k-points): 16 s on 16 vCPUs (AMD EPYC).", "Together these used 12 vCPU-minutes."]}}